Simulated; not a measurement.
{"formula": "ZrO2", "space_group": "Pnma", "property": "orbital make-up of the electronic states", "method": {"name": "r²SCAN, with Löwdin's projections of the states", "program": "our DFT code", "known_error": "In our tests on 61 crystals, our DFT code and VASP agreed within 0.05 eV on a centre and 1 point on a share nine times in ten, but another choice of orbitals often changes a share by 10 to 60% of itself, and typically moves a centre by 0.1 eV, or by 0.3 for an early metal's d and 0.7 for a metal's p."}, "notes": ["Our DFT code projects the states on free atoms' orbitals, made orthogonal by Löwdin's method, and our own script averages over energy, so counts and shares are approximate.", "A shell's centre is the mean energy of the middle 80% of its filled states, over all its element's atoms, and its marks are the means around their 10% and 90% points. Its count includes its share of the bonds, so a formally empty shell has one too.", "What a shell has below the lowest energy that is counted, as in the 2s bands of N, O and F, is left out, so its count can be short.", "Energies are from the valence-band top, and states are counted down to −12 eV. A shell may have gaps between its marks, so its centre is a mean and needn't be a level. Weight in a distant band can pull a mark far out, and the centre too.", "The shares of the highest filled and the lowest empty state are means over any states that are degenerate with them. Those within 0.3 eV can differ, since a flatter band nearby can outweigh that state.", "The rest of the states lies in shells that aren't named, such as most elements' outer s, or in no orbital, as between the atoms. Most metals' empty p shells aren't projected on, so their neighbours' counts and shares take in part of that weight.", "The remaining notes are on the crystal's structure and ground state.", "The gap in r²SCAN is typically 20 to 30% too narrow, by our tests."], "values": {"filled_shells": {"Zr 4d": {"electrons_per_atom": 1.7, "centre_eV": -3.09, "lower_mark_eV": -4.2, "upper_mark_eV": -1.1}, "O 2p": {"electrons_per_atom": 4.9, "centre_eV": -2.11, "lower_mark_eV": -4.0, "upper_mark_eV": -0.5}}, "shares_within_0.3_eV_of_the_valence_band_top_percent": {"O 2p": 94, "Zr 4d": 3, "the rest": 2}, "shares_within_0.3_eV_of_the_conduction_band_bottom_percent": {"Zr 4d": 88, "O 2p": 8, "the rest": 4}, "shares_of_the_highest_filled_state_percent": {"O 2p": 95, "Zr 4d": 3, "the rest": 2}, "shares_of_the_lowest_empty_state_percent": {"Zr 4d": 99, "O 2p": 1, "the rest": 1}}, "structure": {"cell": {"a": 10.593, "b": 3.491, "c": 3.836}, "sites": [["Zr", "4c", 0.134, 0.25, 0.086], ["O", "4c", 0.2173, 0.25, 0.595], ["O", "4c", 0.4604, 0.25, 0.7077]], "relaxed_in": "r²SCAN", "starting_structure": "a calculated one from the Open Quantum Materials Database"}, "ground_state": {"method": "r²SCAN", "program": "our DFT code", "energy_above_hull_meV_per_atom": 21, "magnetic_order": "none"}, "notes_on_the_results": {"notes": ["The remaining notes are on the crystal's structure and ground state.", "The crystal lies 21 meV per atom above another structure of this formula, a measured one (COD 2300296) in space group P2_1/c."]}, "run_times": {"this_property": ["Our DFT code, r²SCAN single point with density of states (12 atoms, 147 k-points, 1,440-point k-mesh for the density of states): 18 s on 16 vCPUs (AMD EPYC)."]}}